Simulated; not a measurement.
{"formula": "SrMgPtGa2", "space_group": "Imm2", "property": "Bader charges", "method": {"name": "r²SCAN, with Bader's analysis of the density", "program": "our DFT code", "known_error": "In our tests on over 100 crystals, our DFT code's and VASP's mean charges of an element differed by 0.01 e in the median, and by about 0.3 e at most, in perchlorates, where our DFT code's match a calculation with all the electrons."}, "notes": ["Sites are numbered by element in the order of the structure's list, and are given only where an element's atoms differ by 0.05 e or more.", "A Bader charge is not an oxidation state: in a salt it's usually smaller, and in an alloy it also counts how the atoms share the space.", "Our own script averages the atoms' charges, and gives any maximum of the density on a bond between two like atoms of a non-metal or metalloid to those atoms.", "Electrons between the atoms, as in an electride, count as an atom's unless the density has a maximum there.", "The values leave out spin–orbit coupling."], "structure": {"cell": {"a": 4.378, "b": 4.397, "c": 11.096}, "sites": [["Sr", "2a", 0, 0, 0], ["Mg", "2b", 0, 0.5, 0.246], ["Pt", "2a", 0, 0, 0.6173], ["Ga", "2a", 0, 0, 0.3932], ["Ga", "2b", 0, 0.5, 0.7449]], "relaxed_in": "r²SCAN", "starting_structure": "a calculated one from the Alexandria database"}, "values": {"mean_charges_e": {"Sr": 1.39, "Mg": 1.5, "Pt": -1.87, "Ga": -0.51}, "charges_of_unlike_sites_e": {"Ga1": -0.88, "Ga2": -0.14}, "mean_basin_volumes_Å3": {"Sr": 19.1, "Mg": 7.0, "Pt": 32.7, "Ga": 24.0}}, "ground_state": {"method": "r²SCAN", "program": "our DFT code", "energy_above_hull_meV_per_atom": 53, "magnetic_order": "none"}, "run_times": {"this_property": ["Our DFT code, r²SCAN single point with Bader charges (5 atoms, 864 k-points): 33 s on 4 vCPUs (AMD EPYC)."]}}